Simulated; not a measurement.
{"fragment": "Ir(cyclo[C(CH2)CHCHCHCH])(cod)", "formula": "IrC14H18", "abbreviations": {"cod": "1,5-cyclooctadiene, C8H12"}, "face": "Ir(211)", "about": "Part of a network of reactions for the thermal atomic layer deposition of Ir on itself. The slab was cut from the crystal at rev-vdW-DF2's lattice (a = 3.859 Å), and is 8.5 Å thick, with its lowest 50% of atoms held. It has (111) terraces three atoms wide, between (100) steps. In rev-vdW-DF2's tests of this slab with Cl, CO and an adatom, a finer k-mesh than the energies' moved an energy of adsorption by up to 0.008 eV (0.4%), a wider cell (where the site was the same) by 0.009 eV (0.5%), and more held layers by 0.02 eV (1.2%), where the percentages are of those energies' mean size.", "method": "Plane-wave PAW DFT. rev-vdW-DF2 made the structures and vibrations, from starts that learned potentials proposed, and r²SCAN+rVV10, optB88-vdW and RPBE are single points on those structures. optB88-vdW is close kin to rev-vdW-DF2, so their agreement shows little, and RPBE has no dispersion, so it binds large fragments too weakly. A star marks what is adsorbed. Each fragment is alone in its cell on a clean face, where a film that grows is crowded and rough. Energies are electronic, with no zero-point energy unless they say so. The slab is Ir120, with its lowest 60 atoms held, in a cell of 1.82 nm² by 27.5 Å, with a dipole correction. Its k-mesh is 2×2 shifted for structures and 2×2 shifted for energies, which are extrapolated from a Gaussian smearing of 0.2 eV. Each energy had a search for lower electronic states. rev-vdW-DF2's also tested for a magnet, and the other methods have spin only where it found one. Free molecules and solids were relaxed in rev-vdW-DF2 too, in cells and meshes of their own, and each method has one cutoff for them and the slab. Atoms count as bonded within 1.22 times the sum of their covalent radii plus 0.1 Å, and hollows of different stacking aren't told apart. Wavenumbers are with the slab held still, so by the reduced mass the stretch of a bond to one of its atoms is too low, by up to about half where that atom is much the lighter.", "search": "The learned potential PET-MAD relaxed 112 starts, which were made by docking it at random sites. It then tried 96 changes to the lowest. Another learned potential relaxed 144 more starts. DFT relaxed 2 of the proposed structures.", "known_errors": ["Against 9 binding energies of H, O and small molecules on Ru, Rh and Ir, derived from measurements, the mean absolute error was 0.33 eV (29% of the mean size) in rev-vdW-DF2, 0.49 (43%) in r²SCAN+rVV10, 0.33 (29%) in optB88-vdW and 0.29 (25%) in RPBE. In rev-vdW-DF2, all of them were too strong. RPBE's error is mostly that of NH₃ and two alkanes, which it binds too weakly or not at all. In rev-vdW-DF2, 7 differences between them of over 0.2 eV (0.61 on average) were 25% off, and 100% had the right sign. So rev-vdW-DF2 missed our pass mark (0.2 eV and 25%, with differences under 50% off and 85% right in sign). Trends between faces are barely tested. No measured case had a halogen, a precursor or a large ligand, or was on Mo or a compound.", "In all 26 whole reactions that were checked against tabulated enthalpies (of metal halides, carbonyls and RuO₄), all four methods put the way from the gaseous precursor to the film too far uphill, by a mean 1.6 to 1.9 eV a molecule (47% to 57% of the mean size). Their spread doesn't show this error, and how it's shared among the steps is unknown.", "A random 75 early fragments were searched again, about three times as hard and from another seed. In rev-vdW-DF2 that found a state over 0.1 eV lower (3% of a mean formation energy) in 6 of them, by at most 0.8 eV. The larger ones among them had had about 50 to 65 starts on PET-MAD, where later ones have 112."], "first_starts_that_became_something_else_on_PET-MAD": {"Ir(cyclo[C(CH2)CCHCHCH])(cod)* + H*": 5, "Ir(cyclo[C(CH2)CHCHCHCH])(CHCH2CH2CHCHCH2CH2CH)*": 3, "Ir(cyclo[CCH2CH2CHCHCH2CH2CH])(cyclo[C(CH2)CHCHCHCH])* + H*": 2, "IrH(cyclo[CCH2CH2CHCHCH2CH2CH])(cyclo[C(CH2)CHCHCHCH])*": 2, "others": 4}, "formation_energy_eV": {"reaction": "Ir(solid) + 14 CH4(g) → Ir(cyclo[C(CH2)CHCHCHCH])(cod)* + 19 H2(g)", "rev-vdW-DF2": 10.18, "r²SCAN+rVV10": 11.22, "optB88-vdW": 10.37, "RPBE": 15.6, "range": "5.42 eV, 46% of their mean size (1.04 eV without RPBE)", "signs": "agree"}, "in_rev-vdW-DF2": {"bonded": "Ir to 5 Ir; C to 1 Ir (×6)", "bonds_to_the_slab_Å": {"Ir1–Ir(s)": [2.69, 2.71, 2.75, 2.76, 2.83], "C5–Ir(s)": [2.21], "C6–Ir(s)": [2.35], "C8–Ir(s)": [2.09], "C10–Ir(s)": [2.39], "C12–Ir(s)": [2.13], "C26–Ir(s)": [2.12]}, "own_bonds_Å": {"Ir1–C2": 2.17, "C2–C5": 1.49, "C5–C6": 1.44, "C6–C8": 1.48, "C8–C10": 1.47, "C5–C12": 1.51, "C10–C12": 1.45, "Ir1–C14": 2.24, "Ir1–C16": 2.2, "C14–C16": 1.41, "C16–C18": 1.52, "C18–C21": 1.54, "Ir1–C24": 2.19, "C21–C24": 1.53, "C24–C26": 1.5, "C26–C28": 1.52, "C14–C31": 1.5, "C28–C31": 1.53}, "bader_charge_e": -0.11, "bader_charges_e": {"Ir1": 0.31, "C2": -0.08, "C5": -0.05, "C6": -0.1, "C8": -0.1, "C10": -0.11, "C12": -0.1, "C14": -0.09, "C16": -0.07, "C18": 0.04, "C21": 0.05, "C24": -0.1, "C26": -0.1, "C28": 0.04, "C31": 0.03}, "work_function_eV": {"clean": 5.53, "with_it": 4.41}, "d_band_centre_of_the_bonded_atoms_when_clean_eV": -2.08, "largest_move_of_a_slab_atom_Å": 0.16, "wavenumbers_cm-1": "52 76 102 109 115 130 148 182 210 218 237 253 275 292 301 312 338 347 376 391 422 469 534 547 589 610 622 636 657 685 738 753 761 774 785 791 791 827 832 852 854 866 886 914 941 947 955 963 975 990 1018 1026 1049 1073 1076 1097 1114 1136 1143 1149 1172 1199 1205 1212 1230 1247 1254 1263 1283 1293 1304 1310 1315 1331 1351 1364 1393 1426 1436 1448 1456 2529 2624 2855 2889 2906 2914 2922 2929 2936 2943 2968 2989 3019 3051 3058 3074 3078 3123", "poses_and_their_eV_above_it_on_the_structures_mesh": [["Ir to 5 Ir; C to 1 Ir (×6)", 0.0], ["Ir to 5 Ir; C to 1 Ir (×7)", 0.17]], "structure_Å": "Ir1 0.00 0.00 0.99; C2 1.09 -1.61 1.95; H3 0.52 -2.53 1.73; H4 1.07 -1.45 3.03; C5 2.51 -1.82 1.58; C6 3.07 -3.15 1.58; H7 2.46 -4.05 1.71; C8 4.51 -3.11 1.94; H9 4.94 -3.88 2.59; C10 4.85 -1.69 2.09; H11 5.74 -1.35 2.61; C12 3.65 -0.89 1.90; H13 3.49 0.02 2.49; C14 0.09 1.98 2.05; H15 0.76 2.59 1.42; C16 0.73 0.98 2.81; H17 1.83 0.97 2.76; C18 0.13 0.44 4.11; H19 -0.21 1.30 4.71; H20 0.92 -0.05 4.70; C21 -1.03 -0.54 3.85; H22 -1.85 -0.39 4.58; H23 -0.69 -1.58 4.01; C24 -1.58 -0.42 2.43; H25 -2.05 -1.42 2.16; C26 -2.61 0.65 2.18; H27 -3.63 0.29 2.36; C28 -2.37 1.95 2.93; H29 -3.25 2.60 2.83; H30 -2.29 1.72 4.01; C31 -1.14 2.73 2.46; H32 -1.44 3.37 1.59; H33 -0.83 3.46 3.23; Ir(s) -0.19 1.35 -1.35; Ir(s) 0.39 -1.33 -1.32; Ir(s) 2.24 0.49 -0.68; Ir(s) -1.84 -1.82 0.04; Ir(s) -2.45 0.88 0.08; Ir(s) 2.81 -2.27 -0.57; Ir(s) 5.32 -3.17 0.01; Ir(s) 4.65 -0.42 0.07"}, "notes_on_the_results": {"doubts": ["It has a ring that lies on the slab, and holds its Ir by only one carbon, so it's well on the way to splitting."]}, "run_times": ["a search for a fragment's poses with the learned potential PET-MAD (153 atoms): 2,778 s on 16 vCPUs (Intel Xeon).", "relaxations with a learned potential, and not DFT (153 atoms): 60 s on one shared H100.", "rev-vdW-DF2 relaxation of a slab, 3 runs (120 to 153 atoms): 117 to 1,301 s each on 16 vCPUs (AMD EPYC, Intel Xeon).", "rev-vdW-DF2 single point on a slab, with a search for lower electronic states, 3 runs (120 to 153 atoms): 104 to 1,973 s each on 16 vCPUs (AMD EPYC, Intel Xeon).", "r²SCAN+rVV10 single point on a slab, with a search for lower electronic states, 2 runs (120 to 153 atoms): 309 to 311 s each on 16 vCPUs (AMD EPYC).", "optB88-vdW single point on a slab, with a search for lower electronic states, 2 runs (120 to 153 atoms): 120 to 399 s each on 16 vCPUs (AMD EPYC, Intel Xeon).", "RPBE single point on a slab, with a search for lower electronic states, 2 runs (120 to 153 atoms): 76 to 177 s each on 16 vCPUs (AMD EPYC, Intel Xeon).", "rev-vdW-DF2 force constants of an adsorbate by finite differences in the DFT code, 6 runs (153 atoms): 1,334 to 2,170 s each on 16 vCPUs (AMD EPYC)."]}